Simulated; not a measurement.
{"formula": "Ba2ScHfSe6", "space_group": "Fm-3m", "property": "orbital make-up of the electronic states", "method": {"name": "r²SCAN+rVV10, with Löwdin's projections of the states", "program": "our DFT code", "known_error": "In our tests on 61 crystals, our DFT code and VASP agreed within 0.05 eV on a centre and 1 point on a share nine times in ten, but another choice of orbitals often changes a share by 10 to 60% of itself, and typically moves a centre by 0.1 eV, or by 0.3 for an early metal's d and 0.7 for a metal's p."}, "notes": ["Our DFT code projects the states on free atoms' orbitals, made orthogonal by Löwdin's method, and our own script averages over energy, so counts and shares are approximate.", "A shell's centre is the mean energy of the middle 80% of its filled states, over all its element's atoms, and its marks are the means around their 10% and 90% points. Its count includes its share of the bonds, so a formally empty shell has one too.", "Energies are from the Fermi level, and states are counted down to −17 eV. A shell may have gaps between its marks, so its centre is a mean and needn't be a level. Weight in a distant band can pull a mark far out, and the centre too.", "Densities of states are of both spins, and are converged to about 5%, except beside narrow peaks and in dips. Those at the Fermi level are averaged over about 0.1 eV, so beside a steep edge they take in its tail.", "The rest of the states lies in shells that aren't named, such as most elements' outer s, or in no orbital, as between the atoms. Most metals' empty p shells aren't projected on, so their neighbours' counts and shares take in part of that weight.", "The empty d shell of Ba is projected on for the shares, and not for the counts.", "The d shells of Ba and Sc are wide enough to take in part of the neighbours' states, so their weight in the filled states and at the Fermi level can be too high.", "These states are calculated without spin–orbit coupling, which would split Ba 5p, Hf 5d and Se 4p."], "values": {"filled_shells": {"Ba 5p": {"electrons_per_atom": 6.0, "centre_eV": -13.16, "lower_mark_eV": -13.5, "upper_mark_eV": -12.5}, "Sc 3d": {"electrons_per_atom": 1.8, "centre_eV": null, "lower_mark_eV": null, "upper_mark_eV": -0.9}, "Hf 5d": {"electrons_per_atom": 2.8, "centre_eV": null, "lower_mark_eV": null, "upper_mark_eV": -1.5}, "Se 4p": {"electrons_per_atom": 4.9, "centre_eV": -2.11, "lower_mark_eV": -3.8, "upper_mark_eV": -0.5}}, "states_at_the_fermi_level_per_eV_per_atom": 0.36, "mean_states_per_eV_per_atom_in_ranges_from_the_fermi_level": {"−1.5 to 0 eV": 0.78, "−0.3 to 0 eV": 0.49, "0 to 0.3 eV": 0.31, "0 to 1.5 eV": 0.068}, "shares_at_the_fermi_level_percent": {"Se 4p": 94, "Ba 5d": 4, "the rest": 1}, "states_at_the_fermi_level_per_eV_per_atom_of_its_element": {"Ba 5d": 0.076, "Sc 3d": 0.009, "Hf 5d": 0.01, "Se 4p": 0.56}}, "structure": {"cell": {"a": 10.402}, "sites": [["Ba", "8c", 0.25, 0.25, 0.25], ["Sc", "4a", 0, 0, 0], ["Hf", "4b", 0.5, 0.5, 0.5], ["Se", "24e", 0.2504, 0, 0]], "relaxed_in": "r²SCAN+rVV10", "starting_structure": "a calculated one from the Alexandria database"}, "ground_state": {"method": "r²SCAN+rVV10", "program": "our DFT code", "energy_above_hull_meV_per_atom": 106, "magnetic_order": "none"}, "notes_on_the_results": {"notes": ["Part of Sc 3d lies far down, among the s bands, which pull its lower mark down to −9.0 eV, and can pull its centre too, which comes out at −2.83 eV, so neither is given as a value.", "Part of Hf 5d lies far down, among the s bands, which pull its lower mark down to −11.1 eV, and can pull its centre too, which comes out at −3.66 eV, so neither is given as a value.", "Within 1.5 eV of the Fermi level the density of states, per eV and atom and averaged over about 0.1 eV, is highest (1.30) at −0.60 eV. It stays above half of that from −1.28 to −0.33 eV. Unaveraged, it is under 0.002, as in a gap or a very light band, from about +0.40 to +1.40 eV."]}, "run_times": {"this_property": ["Our DFT code, r²SCAN+rVV10 single point with density of states, 2 runs (10 atoms, 6×6×6 k-mesh, 11×11×11 k-mesh for the density of states): 14 to 17 s each on 16 vCPUs.", "Of these, the runs added for the analysis of the shells (methods run: r²SCAN+rVV10) used 4.5 vCPU-minutes.", "Of these, the runs added for the analysis of the Fermi level (methods run: r²SCAN+rVV10) used 3.7 vCPU-minutes.", "A calculation may also rest on runs that weren't added for it."]}}